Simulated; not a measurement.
{"formula": "Sr3RhRu2O9", "space_group": "P-3m1", "property": "plasma frequency and Fermi velocity", "method": {"name": "r²SCAN", "program": "The DFT code and BoltzTraP2 26.3.1", "known_error": "In our tests on 28 metals, its plasma frequencies missed the measured ones by 13% in the median and were mostly too high, most of all in the magnets Fe and FeSn, at 1.7 and 2.6 times the measured."}, "notes": ["BoltzTraP2 interpolated the bands from 394 irreducible k-points. The sums over the Fermi surface are at 300 K, without spin–orbit coupling. The plasma frequency is Drude's, unscreened. All electrons are taken to have one mean free path λ, which isn't calculated. Correlations that make electrons heavier are left out.", "These are the figures of the magnetic order that is given, and can change much with that order.", "The remaining notes are on the crystal's structure and ground state.", "Without a U, r²SCAN can turn an insulating oxide or halide with moments into a metal.", "The ground state leaves out spin–orbit coupling, which is strong on Rh and Ru, and can change or remove the moments, and with them the order and any gap.", "r²SCAN can give a metal moments that are too large, or that the real one lacks, and can choose the wrong order."], "structure": {"cell": {"a": 5.578, "c": 6.842}, "sites": [["Sr", "1a", 0, 0, 0], ["Sr", "2d", "1/3", "2/3", 0.3374], ["Rh", "1b", 0, 0, 0.5], ["Ru", "2d", "1/3", "2/3", 0.8321], ["O", "3e", 0.5, 0, 0], ["O", "6i", 0.168, 0.832, 0.671]], "relaxed_in": "r²SCAN", "starting_structure": "a calculated one from the Alexandria database"}, "values": {"plasma_frequency_eV": 3.27, "rms_fermi_velocity_1e5_m_per_s": 5.15, "resistivity_times_mean_free_path_1e-16_ohm_m2": 25.8, "lowest_plasma_frequency_eV": 3.24, "highest_plasma_frequency_eV": 3.32, "resistivity_times_mean_free_path_along_best_axis_1e-16_ohm_m2": 24.3, "resistivity_times_mean_free_path_along_worst_axis_1e-16_ohm_m2": 26.6, "spin_polarisation_of_current_percent": 29}, "ground_state": {"method": "r²SCAN", "program": "dft", "energy_above_hull_meV_per_atom": 36, "magnetic_order": "ferromagnetic"}, "notes_on_the_results": {"notes": ["The plasma frequency is 3.24 eV in the ab plane and 3.32 along c, with a root mean square of 3.27.", "The resistivity times λ is 26.6 × 10⁻¹⁶ Ω m² in the ab plane and 24.3 along c, with a harmonic mean of 25.8.", "The mean plasma frequency is 2.62 eV for the majority spin and 1.95 eV for the minority spin, which add in squares. In these sums the two spins have 0.05 and 0.14 states per eV and atom, with root-mean-square velocities of 7.82 and 3.63 × 10⁵ m/s. With one relaxation time, the current's spin polarisation is 29%, in favour of the majority spin."]}, "run_times": {"this_property": ["r²SCAN single point with band energies, 5 runs (15 atoms, 486 k-points, spin-polarised): from 18 s (bands at 60 k-points) to 35 s (bands at 320 k-points) on 16 vCPUs (AMD EPYC), summing to 2.3 min.", "BoltzTraP2, band interpolation and Boltzmann transport, 3 runs (15 atoms, 11 bands): from 8 s (394 irreducible k-points) to 12 s (60 irreducible k-points) on 4 vCPUs (AMD EPYC), summing to 29 s.", "Together these used 39 vCPU-minutes."]}}